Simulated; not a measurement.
{"formula": "MgGaSb", "space_group": "Pnma", "property": "optical response and colour of a metal", "method": {"name": "r²SCAN", "program": "dft", "known_error": "In our tests on 21 metals, its reflectance near 633 nm missed the measured one by 4 percentage points in the median, but by 19 to 28 in copper, TiN and AuAl₂, and in an earlier test by 38 in VN."}, "notes": ["The spectrum is that of independent particles, without local fields or spin–orbit coupling. The free electrons' damping isn't calculated, but taken as 0.1 eV. The transitions between bands are smeared by 0.1 eV, and their lifetimes, which would smooth peaks and dips, are left out.", "A reflectance is a flat surface's at normal incidence, and the colour is that of its mirror reflection in daylight. They and ε are means over polarisations. The film is free-standing and has that mean ε, and the sunlight is AM1.5G. The sphere is far smaller than the wavelength, and a value for a range is a mean over photon energy."], "caution": "Some of these results are doubtful; see the notes after them.", "values": {"unscreened_plasma_energy_of_free_electrons_eV": null, "polarisation_of_plasmon_and_onset": "none, as they are those of the mean ε", "lowest_plasmon_eV": null, "interband_onset_eV": null, "reflectance_percent": {"450 nm": 64, "550 nm": 66, "633 nm": 63, "650 nm": 62}, "permittivity_at_633_nm": {"ε1": 24, "ε2": 49}, "interband_ε2": {"0.5 eV": 8.5, "0.75 eV": 5.4, "1 eV": 7.7, "1.25 eV": 14, "1.5 eV": 30, "2 eV": 51, "3 eV": 26, "5 eV": 5.0}, "colour_CIELAB": {"L*": 85, "a*": -1, "b*": 1, "C*": 2}, "sunlight_absorbed_by_an_opaque_piece_percent": 41, "daylight_through_a_10_nm_film_percent": 8, "width_of_hyperbolic_range_eV": 0.0, "absorption_of_a_small_sphere_in_water_um2_per_um3": {"400 to 700 nm": 7.1, "700 to 1350 nm": 1.2}, "mean_interband_ε2_from_800_to_2500_nm": 12}, "structure": {"cell": {"a": 7.465, "b": 4.77, "c": 8.26}, "sites": [["Mg", "4c", 0.1312, 0.25, 0.0757], ["Ga", "4c", 0.0037, 0.25, 0.6881], ["Sb", "4c", 0.2377, 0.25, 0.4112]], "relaxed_in": "r²SCAN", "starting_structure": "a calculated one from the Alexandria database"}, "ground_state": {"method": "r²SCAN", "program": "dft", "energy_above_hull_meV_per_atom": 184, "magnetic_order": "none"}, "notes_on_the_results": {"notes": ["In this method it is a semimetal, whose few free carriers depend on how the Fermi level is smeared. Their plasma energy comes out about 1.4 eV (1.2 along a, 1.6 along b and 1.3 along c), which is too rough to count as a value, and the plasmon gets none either.", "Up to 8 eV, the mean ε₂ of the transitions between bands has a local peak of 53 at 2.0 eV. It is already over 1 at 0.3 eV, the lowest energy that is looked at, so no onset is given.", "At 633 nm, depending on the polarisation, it reflects 60% along a, 68% along b and 63% along c, a contrast of 8 points.", "The absorption of a small sphere of it in water has no strong, clear peak between 0.5 and 5 eV, but rises to 65 μm² per μm³ by 5 eV. The sphere's plasmon needs ε₁ near −3.5 and a small ε₂.", "From 2.06 eV to 2.52 eV, ε₁ is negative for one polarisation and positive for another. But to count as hyperbolic it has to be larger in size than ε₂ in both, and no such range is 0.05 eV wide. Within that stretch it comes nearest at 2.28 eV, where ε is 14 + 45i along a, −13 + 41i along b and −5.7 + 40i along c."]}, "run_times": {"this_property": ["r²SCAN single point with independent-particle optics (12 atoms, 224 k-points, 112-point k-mesh for the optics, 160 bands, k·p interpolation between the k-points): 2.2 min on 4 vCPUs (AMD EPYC)."]}}